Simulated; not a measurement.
{"formula": "AgScMo2O8", "space_group": "P-3m1", "property": "elastic stiffness", "method": {"name": "r²SCAN, from the stresses under small strains with the atoms relaxed, at 0 K", "program": "dft", "known_error": "In our tests of r²SCAN on semiconductors and insulators without moments, the bulk modulus was typically 6% from the measured one (167 crystals), and the shear modulus 4%, mostly too high (57)."}, "notes": ["The remaining notes are on the crystal's structure and ground state.", "r²SCAN puts Cu's and Ag's filled d levels too high, so such a compound's gap is typically 0.8 to 1.5 eV too narrow, and can close."], "caution": "Some of these results are doubtful; see the notes after them.", "structure": {"cell": {"a": 5.808, "c": 6.399}, "sites": [["Ag", "1a", 0, 0, 0], ["Sc", "1b", 0, 0, 0.5], ["Mo", "2d", "1/3", "2/3", 0.2128], ["O", "2d", "1/3", "2/3", 0.9452], ["O", "6i", 0.1648, 0.8352, 0.3014]], "relaxed_in": "r²SCAN", "starting_structure": "a calculated one from the Alexandria database"}, "values": {"bulk_modulus_GPa": null, "shear_modulus_GPa": null, "young_modulus_GPa": null, "poisson_ratio": null, "elastically_stable": null, "elastic_constants_GPa": null, "density_g_per_cm3": 4.2}, "ground_state": {"method": "r²SCAN", "program": "dft", "energy_above_hull_meV_per_atom": 24, "magnetic_order": "none"}, "notes_on_the_results": {"notes": ["A strain of about 1% moves atoms by up to 0.35 Å, too far for the stresses to be taken as linear in it, so there are no reliable elastic constants. The crystal is very soft along that motion, or unstable. Atoms of the site O2, counting that element's sites in the structure's order, move furthest, one of them roughly along [01−2], under the strain ε₁ = −0.2%, ε₂ = −0.8%, ε₆ = −0.9% (x along a and y in the plane of a and b).", "A linear fit to the stresses all the same gives, in GPa, C₁₁ = 111, C₁₂ = 36.8, C₁₃ = 36.4, C₃₃ = 27.7, C₄₄ = 5.1, C₁₄ = −9.0 (atoms relaxed under strains of about 1%, x along a and y in the plane of a and b). Hill's mean of those gives a bulk modulus of 38.5 GPa and a shear modulus of 11.8 GPa. These numbers may be far off, and don't count as results."]}, "run_times": {"this_property": ["r²SCAN relaxation in a fixed cell for the elastic constants, 4 runs (12 atoms, 5×5×5 k-mesh): from 11 s (5 steps) to 27 s (10 steps) on 16 vCPUs (AMD EPYC), summing to 81 s."]}}